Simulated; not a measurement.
{"formula": "BaSb2O6", "space_group": "P-31m", "property": "point defect", "of": {"defect": "Sb vacancy"}, "method": {"name": "r²SCAN supercell at one k-point, searched from several starting structures in PBEsol, corrected for its size, and set against HSE06's band edges", "program": "VASP 6.6.1, with our DFT code for the band edges and the permittivity, and pydefect 0.10.1 for the correction", "known_error": "This sort of defect wasn't checked systematically, but donors' levels deeper than 0.1 eV were 0.4 eV from measured ones on average, and anion vacancies' 0.6 eV, and localised holes were up to 0.8 eV too deep; formation energies were 0.5 eV off for Schottky and Frenkel pairs, nearly all in halides, and a like calculation of neutral oxygen vacancies was 0.8 eV off."}, "notes": ["Charges from +3 to −5 were calculated, in a supercell of 72 atoms whose images lie 10.6 Å apart. There, at one mean-value k-point, away from Γ, VASP relaxed 73 defect structures with PBEsol, and then, with r²SCAN, the best at each charge that the defect held. A relaxation stops, often at its first step in the second functional, once it is predicted to gain under 4 meV more in the first or 8 meV in the second, and that gain is counted. One that runs out of steps may have up to 50 meV left. The size correction (after Kumagai and Oba) uses a static permittivity of 7.7 to 10.1 by axis.", "O₂ is taken as no richer than at 1000 K and 1 bar, and all else is at 0 K.", "The remaining notes are on the crystal's structure and ground state.", "The gap in r²SCAN is typically 20 to 30% too narrow, by our tests."], "caution": "Some of these results are doubtful; see the notes after them.", "structure": {"cell": {"a": 5.323, "c": 5.808}, "sites": [["Ba", "1a", 0, 0, 0], ["Sb", "2d", "1/3", "2/3", 0.5], ["O", "6k", 0.3851, 0, 0.6928]], "relaxed_in": "r²SCAN", "starting_structure": "a measured one from the Crystallography Open Database"}, "values": {"host_band_gap_eV": 4.83, "stable_charges": null, "transition_levels": [{"charges": "+1/0", "above_valence_band_eV": null, "below_conduction_band_eV": null}, {"charges": "0/-1", "above_valence_band_eV": 2.71, "below_conduction_band_eV": 2.12}, {"charges": "-1/-2", "above_valence_band_eV": 3.39, "below_conduction_band_eV": 1.44}, {"charges": "-2/-3", "above_valence_band_eV": 3.66, "below_conduction_band_eV": 1.17}, {"charges": "-3/-4", "above_valence_band_eV": null, "below_conduction_band_eV": null}], "formation_energy_with_fermi_level_at_valence_band_top_eV": {"+1": null, "0": 8.0, "-1": 10.71, "-2": 14.09, "-3": 17.75, "-4": 21.97, "-5": 26.88}, "formation_energy_with_fermi_level_in_mid_gap_eV": 8.0, "growth_for_these_energies": {"favours_the_defect": "most", "chemical_potentials_from_elements_at_0_K_eV": {"Sb": -3.49}, "in_equilibrium_with": ["O₂ gas at 1000 K and 1 bar", "solid Ba₄Sb₂O₉ (structure by analogy)"]}, "opposite_growth": {"chemical_potentials_from_elements_at_0_K_eV": {"Sb": 0.0}, "in_equilibrium_with": ["elemental Sb"], "adds_to_formation_energy_eV": 3.49}, "unpaired_electrons": {"+1": 0, "0": 1, "-1": 0, "-2": 1, "-3": 0, "-4": 1}, "capture_of_a_carrier": {"charge_before": -1, "captures": "hole", "zero_phonon_line_eV": 2.71, "relaxation_energy_eV": 1.18, "mean_phonon_energy_meV": 38, "huang_rhys_factor": null, "classical_barrier_to_nonradiative_capture_eV": 0.49, "emission_peak_if_radiative_eV": 1.52, "emission_width_at_300_K_eV": 0.63}}, "ground_state": {"method": "r²SCAN", "program": "our DFT code", "energy_above_hull_meV_per_atom": 0, "magnetic_order": "none"}, "notes_on_the_results": {"notes": ["Aligned by the mean electrostatic potential, HSE06's valence-band top lies 0.80 eV below r²SCAN's, and its conduction-band bottom 0.31 eV above r²SCAN's, whose gap is 3.72 eV with the supercell's settings. These values leave out spin–orbit coupling, which hardly changes the ground state's gap. Unless it is said below, a deep level stays put while those edges move, so its depth changes by that edge's shift.", "The level (−3/−4) isn't settled, since if the localised hole comes out too deep, it comes out too near the valence band. The crossing (−3/−5) doesn't depend on that, and lies 4.56 eV above the valence-band top.", "At a charge of −5, its 6 nearest O (at first 2.00 Å away) move about 0.3 Å outwards. At a charge of −3, its 6 nearest O (at first 2.00 Å away) move by up to 0.7 Å outwards and 0.3 Å inwards, and two O have formed a bond of 1.48 Å. At a charge of −2, with one unpaired electron and 92% of the atoms' spin on four O, its 6 nearest O (at first 2.00 Å away) move by up to 0.6 Å outwards and 0.4 Å inwards, and two O have formed a bond of 1.40 Å. At a charge of −1, one O atom nearby moves 1.7 Å, and then has 2 O at 1.46 to 1.50 Å. At a charge of 0, with one unpaired electron and 80% of the atoms' spin on two O, one O atom nearby moves 2.5 Å, into the empty site, and then has 2 O at 1.42 to 1.47 Å. At a charge of −4 the defect has the localised hole. 78% of its orbital is on one O, with 9% on another O nearby. The first O's bond to Sb, of 1.89 Å, lengthens by 0.07 Å, and its 2 bonds to Ba, of 2.43 to 3.07 Å, lengthen by between 0.14 and 0.37 Å. The O moves 0.22 Å relative to those neighbours.", "At a charge of −1 the defect can capture a hole from the valence-band top, which frees 2.71 eV. The atoms then move, by 13.2 amu^½ Å in mass-weighted distance, and give 1.18 eV to phonons, so the emission peaks at 1.52 eV. Of that relaxation, 0.38 eV is the correction for the cell's size, mostly for the ions' polarisation beyond it. The motion and its forces are only those within the cell. By the forces that set off that motion, the phonons' mean energy is 38 meV, and so the Huang–Rhys factor is 31. That makes the band 0.50 eV wide at half its height in the cold, and 0.63 eV at 300 K. The two states' parabolas cross 0.49 eV up, which is the classical barrier to capture without light. Any error in HSE06's gap passes into these energies. Stiff modes rule the phonons' mean energy, and far softer ones the atoms' motion, so that Huang–Rhys factor can't be trusted. The hole is taken from its band's edge, though by this method it first traps itself in this crystal, by 1.00 eV, which would lower the zero-phonon line by as much. In our tests in GaN, this method's emission peaks were 0.15 to 0.9 eV too low.", "At a charge of −1 at least one starting structure didn't settle, or rearranged the whole cell, and is left out. At a charge of −3 or above, the vacancy's holes can bond the anions around it in many ways. So further starting structures brought those anions together, or moved one towards the empty site. The most promising new structures, if any, were also relaxed in r²SCAN, and count where it finds them clearly lower. A still lower one isn't ruled out.", "At a charge of +2, but for the move of the valence-band top to HSE06's, holes are bound hardly more deeply than in the perfect crystal, if at all, and may lie on the host. So that charge isn't counted. The closed shell at a charge of +1 came out unstable beside a stable open one, from whose structure it wasn't started. So a lower form or spin of it may have been missed, and its energy and levels aren't settled. By this method a hole also traps itself in the perfect crystal, by 1.00 eV, so no more than the rest of its depth binds it to the defect. Whether a charge more positive than +1 is stable isn't known, since that turns on an energy that this method can't give.", "These numbers aren't settled, and are only for information. The charges that came out stable are +3, +2, 0, −1, −2, −3 and −4. With the Fermi level at the valence-band top, the formation energy came out at 4.90 eV at a charge of +3, 4.98 eV at +2 and 6.73 eV at +1. Counted from the valence-band top, the runs put the level (+3/+2) at 0.08 eV, the level (+2/0) at 1.51 eV and the level (−3/−4) at 4.21 eV.", "The size correction reaches 6.7 eV, so the energy at a charge of −3 and −5 is less sure. Its structure at a charge of +1 isn't described here, and may differ by bonds that are broken or made. Only the nearest neighbours are listed, so longer bonds may be left out. HSE06 often makes so wide a gap too narrow, by a few tenths of an eV or, in the widest, by over 2 eV, so levels may lie further from one edge or both than is given, and one just inside the true gap may be missed. The edges' error also passes into the formation energies of charged states, and of those with a shallow or localised carrier.", "The remaining notes are on the crystal's structure and ground state.", "Learned potentials relaxed some other structures of this formula and put them higher, and DFT didn't calculate them, so one may still be lower."]}, "run_times": {"this_property": ["Our DFT code, r²SCAN single point (9 atoms, 81 k-points): 6 s on 4 vCPUs (AMD EPYC).", "Our DFT code, HSE06 single point with band energies (9 atoms, 4×4×4 k-mesh, bands at 2 k-points): 26 s on 16 vCPUs (AMD EPYC).", "Our DFT code, r²SCAN single point with band energies (9 atoms, 180 k-points, bands at 4 k-points): 10 s on 4 vCPUs (AMD EPYC).", "Our DFT code, r²SCAN DFPT Γ-point phonons, permittivity and Born charges with their ground state (9 atoms, 81 k-points, further k-points of its own for the field's response): 18 s on 16 vCPUs (AMD EPYC).", "pydefect, finite-size charge corrections, 95 runs: 2 to 4 s each on 4 vCPUs, summing to 3.9 min.", "Its runs, timed or not, include those on the perfect crystal, and any on an element, but not those behind its hull of competing phases."]}}